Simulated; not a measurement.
{"material": "amorphous SiO₂/largely crystalline HfO₂ with an oxide layer of 75% Pb and 25% Ta", "family": "dipole layers between amorphous silica and largely crystalline hafnia", "design": {"dopant": "Pb", "codopant": "Ta", "share": 25}, "added_cations_1e14_per_cm2": {"Pb": 5.44, "Ta": 1.81}, "method": "Learned potentials made this structure. NEP89 quenched the two films, and PET-MAD relaxed them, and then, with every mass set to 25 u, melted the middle of the stack at 5000 K, held it at 3200 K for 4.5 ps, cooled it to 1400 K in 9 ps and then to 100 K, and relaxed it. r²SCAN at 500 eV (PAW, Γ point, dipole correction) then relaxed it for up to 12 steps, towards 0.12 eV/Å. Atoms tagged 0 stayed where the potentials put them, and those tagged 2 moved as one body. The undoped stacks' and crystalline oxides' values were calculated beforehand in the DFT code, with the same PAW files. A threshold shift is the vacuum step of a blank, which is the same stack with a layer of HfO₂, less this stack's.", "check_against_measurements": "This method missed its check: for six elements, differences between mean shifts were 0.32 V off, where 0.25 was allowed and predicting no change gives 0.44. That supports a large change's direction, and not its size. The other quantities are unchecked. No measured shift was compared for Pb.", "limits": "There is no silicon channel, gate metal or fixed charge, and the layer was put at the interface by hand. The potentials have no explicit long-range electrostatics. PET-MAD's energies favour large dipoles more than r²SCAN's do, so it probably exaggerates differences between layers. The slab's free faces can set its gap. The melt's height is fixed by an assumed volume for each oxide, which the added thickness mostly repeats.", "note": "This is one small glass. Its step scatters from glass to glass by 0.6 to 1.2 V, depending on the layer, so only the mean of many is a prediction. A state's shares are as the DFT code divides it among the atoms, and another division would give other shares.", "zero_of_the_shifts": "The blank only adds HfO₂ to HfO₂, which should shift nothing, yet its vacuum step lies 0.26 ± 0.05 V from that of the stack with no layer, for an unknown cause. So the zero of these shifts is unsure by about that much, and those from the blank were mostly more negative than the measured ones.", "threshold_shift_of_all_cells_V": {"mean": -0.718, "standard_error": 0.073, "cells": 128, "mean_from_the_stack_with_no_layer": -0.453}, "r2SCAN": {"vacuum_step_hafnia_less_silica_eV": -0.022, "slab_gap_eV": 2.74, "highest_filled_state_shares": {"Si": 0.0, "O": 0.78, "Hf": 0.04, "Pb": 0.16, "Ta": 0.01}, "lowest_empty_state_shares": {"Si": 0.01, "O": 0.33, "Hf": 0.02, "Pb": 0.63, "Ta": 0.01}, "threshold_shift_V": -1.382, "largest_force_left_eV_per_angstrom": 0.237, "dopants": {"Pb": {"effective_coordination_number": 3.04, "oxygen_bond_angstrom": 2.294, "share_of_its_oxygens_on_Si": 0.17, "share_of_its_oxygens_on_Hf": 0.83}, "Ta": {"effective_coordination_number": 5.88, "oxygen_bond_angstrom": 2.01, "share_of_its_oxygens_on_Si": 0.0, "share_of_its_oxygens_on_Hf": 0.92}}, "Si_O_Si_bridges": 46, "oxygens_on_one_Si": 4, "O_O_bonds": 0}, "structure_from_the_learned_potentials": {"cell_angstrom": [10.5, 10.5, 30.0], "elements": "Si O Si O O Si Si O Si O O O O Si O Si O O O O Si O Si O O Si Si Si O O O O Si O O Si O O O Si O O O Si O Si O O O O O O O Si Si O O O O O O O Si Si Si O Si O O Si O O O Hf O O O Hf Hf O Hf O O O O O O O O O O Hf O O O Hf O O O Hf O O O O O Hf O O O Hf O Hf O Hf Hf O Hf O O O O O Hf Hf O Hf Hf O O O Hf O Hf Hf O O Hf O O O Hf O Hf Hf Pb Pb Ta O O Pb O O O Pb O O O Pb Ta O O Pb O", "tags": "0000110001101111111110100001111010101101010011010100110011100000000011001221112122121221222111111121221122212212212212111222111122122112212221111111111111111111111", "positions_angstrom": [[4.75, 7.036, 8.84], [2.42, 5.132, 6.094], [0.911, 1.338, 6.359], [9.968, 1.146, 5.59], [8.132, 0.046, 11.989], [7.349, 5.605, 9.542], [4.015, 5.354, 6.472], [6.361, 6.863, 9.05], [9.177, 10.267, 6.023], [10.16, 7.624, 9.917], [5.486, 0.556, 12.029], [8.077, 5.046, 8.193], [1.219, 3.515, 12.785], [4.107, 0.768, 11.2], [6.888, 4.343, 10.499], [0.652, 8.12, 12.731], [2.591, 4.302, 10.654], [10.249, 6.795, 12.383], [4.481, 0.917, 9.624], [1.964, 8.91, 9.645], [1.588, 4.847, 9.525], [4.184, 5.686, 8.081], [2.938, 8.485, 10.857], [8.884, 2.545, 8.305], [4.571, 6.675, 5.684], [6.017, 2.934, 6.447], [1.333, 4.062, 6.688], [6.942, 1.065, 11.577], [2.108, 7.729, 12.035], [6.749, 5.053, 13.074], [3.379, 9.868, 11.522], [9.097, 10.41, 7.663], [10.216, 3.006, 13.181], [2.568, 8.235, 5.703], [3.15, 1.951, 11.742], [8.727, 3.839, 7.331], [0.077, 9.459, 11.957], [7.025, 1.156, 9.952], [7.56, 3.459, 6.242], [9.861, 6.332, 10.869], [10.188, 4.301, 6.694], [7.064, 2.489, 12.279], [1.618, 2.688, 5.853], [0.97, 7.788, 9.056], [1.833, 6.396, 9.096], [9.698, 0.264, 11.621], [4.386, 8.223, 7.78], [10.25, 1.431, 12.616], [6.209, 0.022, 7.699], [9.85, 0.736, 10.093], [0.701, 8.116, 7.521], [10.209, 9.089, 5.502], [0.1, 5.004, 10.242], [2.689, 3.499, 12.074], [6.171, 10.5, 6.069], [0.667, 1.459, 7.959], [8.281, 6.279, 10.69], [3.786, 4.19, 13.002], [4.137, 7.488, 10.314], [5.818, 1.536, 5.607], [7.659, 10.104, 5.493], [1.819, 3.884, 8.209], [4.148, 8.184, 6.157], [5.887, 1.155, 8.808], [1.2, 8.951, 6.217], [4.926, 4.071, 6.054], [9.696, 1.158, 8.549], [5.078, 9.391, 5.567], [9.102, 3.941, 12.405], [7.464, 4.038, 12.065], [1.77, 10.483, 6.229], [5.759, 2.565, 8.017], [4.821, 0.669, 16.334], [4.406, 2.518, 24.083], [0.406, 9.522, 22.494], [4.415, 0.828, 20.045], [1.628, 5.868, 18.838], [5.375, 9.541, 20.349], [7.072, 7.768, 22.98], [1.45, 9.445, 18.773], [4.409, 6.017, 24.082], [3.263, 0.769, 24.505], [9.625, 7.793, 20.694], [5.705, 7.767, 24.452], [4.129, 6.129, 18.724], [0.408, 6.02, 22.494], [5.657, 9.521, 22.496], [6.916, 6.003, 18.763], [0.453, 4.268, 24.449], [8.182, 2.518, 22.691], [8.185, 6.019, 22.689], [0.289, 9.606, 20.459], [4.358, 9.18, 18.366], [9.003, 7.797, 17.089], [6.795, 0.746, 20.844], [2.831, 7.74, 18.968], [7.738, 0.522, 17.174], [1.672, 7.768, 17.004], [8.513, 4.269, 24.502], [0.328, 5.924, 20.42], [5.654, 2.52, 22.496], [3.265, 7.77, 24.504], [1.577, 0.762, 20.841], [1.636, 7.705, 20.732], [0.403, 2.518, 22.492], [9.658, 2.518, 24.079], [3.262, 4.269, 24.507], [8.607, 3.997, 17.321], [5.704, 4.268, 24.452], [9.661, 9.518, 24.083], [7.155, 2.604, 19.071], [9.657, 6.018, 24.08], [0.456, 0.77, 24.451], [5.422, 6.068, 20.342], [1.821, 4.269, 22.978], [2.935, 9.52, 22.692], [8.928, 2.138, 16.405], [5.657, 6.018, 22.495], [4.266, 7.847, 20.567], [9.372, 5.999, 18.973], [1.466, 4.273, 20.937], [8.515, 0.771, 24.507], [4.408, 9.519, 24.081], [7.071, 0.769, 22.981], [6.874, 9.429, 18.947], [8.269, 7.727, 19.26], [6.02, 9.805, 17.051], [4.562, 2.983, 18.346], [2.932, 2.52, 22.694], [2.935, 6.018, 22.692], [5.493, 2.576, 20.287], [5.705, 0.77, 24.454], [1.821, 0.768, 22.977], [0.098, 9.033, 17.186], [9.428, 9.509, 18.854], [8.183, 9.519, 22.698], [1.823, 7.769, 22.978], [9.564, 0.758, 20.727], [8.514, 7.766, 24.506], [0.455, 7.77, 24.45], [7.07, 4.269, 22.978], [6.824, 4.399, 20.778], [8.192, 0.758, 19.231], [0.411, 2.429, 20.29], [5.238, 2.77, 15.746], [3.062, 0.845, 18.172], [3.154, 4.284, 18.675], [10.474, 0.22, 16.124], [0.766, 8.532, 14.267], [1.328, 0.253, 14.424], [9.724, 1.916, 18.477], [2.936, 4.57, 16.841], [10.083, 2.824, 14.773], [1.01, 5.663, 16.556], [4.291, 4.282, 20.461], [7.334, 2.458, 15.413], [6.269, 8.266, 15.93], [7.551, 6.532, 15.971], [8.116, 4.401, 19.093], [6.842, 7.698, 20.808], [9.51, 4.021, 20.353], [4.834, 6.053, 13.057], [1.826, 2.913, 18.865]]}, "structure_after_r2SCAN": {"cell_angstrom": [10.5, 10.5, 30.0], "elements": "Si O Si O O Si Si O Si O O O O Si O Si O O O O Si O Si O O Si Si Si O O O O Si O O Si O O O Si O O O Si O Si O O O O O O O Si Si O O O O O O O Si Si Si O Si O O Si O O O Hf O O O Hf Hf O Hf O O O O O O O O O O Hf O O O Hf O O O Hf O O O O O Hf O O O Hf O Hf O Hf Hf O Hf O O O O O Hf Hf O Hf Hf O O O Hf O Hf Hf O O Hf O O O Hf O Hf Hf Pb Pb Ta O O Pb O O O Pb O O O Pb Ta O O Pb O", "tags": "0000110001101111111110100001111010101101010011010100110011100000000011001221112122121221222111111121221122212212212212111222111122122112212221111111111111111111111", "positions_angstrom": [[4.75, 7.036, 8.84], [2.42, 5.132, 6.094], [0.911, 1.338, 6.359], [9.968, 1.146, 5.59], [8.162, 0.097, 12.02], [7.348, 5.617, 9.542], [4.015, 5.354, 6.472], [6.361, 6.863, 9.05], [9.177, 10.267, 6.023], [10.164, 7.604, 9.914], [5.506, 0.476, 12.007], [8.077, 5.046, 8.193], [1.249, 3.608, 12.536], [4.126, 0.761, 11.191], [6.857, 4.38, 10.5], [0.691, 8.069, 12.742], [2.729, 4.352, 10.563], [10.263, 6.756, 12.379], [4.488, 0.895, 9.612], [1.949, 8.921, 9.644], [1.636, 4.864, 9.512], [4.184, 5.686, 8.081], [2.94, 8.493, 10.848], [8.884, 2.545, 8.305], [4.571, 6.675, 5.684], [6.017, 2.934, 6.447], [1.333, 4.062, 6.688], [6.943, 1.059, 11.566], [2.118, 7.705, 12.001], [6.783, 5.057, 13.129], [3.341, 9.894, 11.514], [9.097, 10.41, 7.663], [10.319, 2.972, 12.945], [2.568, 8.235, 5.703], [3.245, 2.007, 11.713], [8.727, 3.839, 7.331], [0.06, 9.406, 12.019], [7.036, 1.134, 9.937], [7.56, 3.459, 6.242], [9.883, 6.309, 10.859], [10.188, 4.301, 6.694], [6.915, 2.523, 12.19], [1.618, 2.688, 5.853], [0.97, 7.788, 9.056], [1.839, 6.407, 9.061], [9.717, 0.196, 11.576], [4.386, 8.223, 7.78], [10.4, 1.449, 12.329], [6.209, 0.022, 7.699], [9.83, 0.578, 10.025], [0.701, 8.116, 7.521], [10.209, 9.089, 5.502], [0.148, 4.994, 10.238], [2.793, 3.576, 11.995], [6.171, 10.5, 6.069], [0.667, 1.459, 7.959], [8.304, 6.258, 10.689], [3.785, 4.255, 13.01], [4.137, 7.53, 10.281], [5.818, 1.536, 5.607], [7.659, 10.104, 5.493], [1.819, 3.884, 8.209], [4.148, 8.184, 6.157], [5.887, 1.155, 8.808], [1.2, 8.951, 6.217], [4.926, 4.071, 6.054], [9.696, 1.158, 8.549], [5.078, 9.391, 5.567], [9.068, 3.873, 12.382], [7.409, 4.046, 12.057], [1.77, 10.483, 6.229], [5.759, 2.565, 8.017], [5.32, -0.004, 15.614], [4.949, 1.958, 23.382], [0.948, 8.962, 21.794], [4.902, 0.207, 19.396], [2.063, 5.331, 18.151], [5.894, 8.924, 19.689], [7.615, 7.208, 22.28], [1.956, 8.893, 18.035], [4.951, 5.456, 23.381], [3.806, 0.208, 23.804], [10.151, 7.233, 19.965], [6.248, 7.206, 23.752], [4.583, 5.536, 18.096], [0.951, 5.46, 21.794], [6.199, 8.96, 21.796], [7.419, 5.434, 18.149], [0.996, 3.708, 23.749], [8.725, 1.958, 21.991], [8.727, 5.458, 21.989], [0.82, 9.055, 19.737], [4.86, 8.578, 17.671], [9.585, 7.292, 16.44], [7.292, 0.158, 20.162], [3.32, 7.166, 18.268], [8.101, -0.018, 16.566], [2.27, 7.189, 16.328], [9.055, 3.708, 23.802], [0.794, 5.385, 19.733], [6.196, 1.959, 21.795], [3.807, 7.209, 23.803], [2.089, 0.222, 20.112], [2.156, 7.173, 20.034], [0.946, 1.957, 21.791], [10.2, 1.957, 23.378], [3.804, 3.709, 23.807], [8.761, 3.585, 16.61], [6.246, 3.707, 23.751], [10.203, 8.957, 23.382], [7.533, 2.029, 18.389], [10.2, 5.457, 23.379], [0.999, 0.209, 23.751], [5.934, 5.519, 19.659], [2.364, 3.708, 22.278], [3.477, 8.959, 21.992], [9.163, 1.666, 15.933], [6.199, 5.458, 21.794], [4.781, 7.271, 19.898], [9.854, 5.4, 18.271], [2.102, 3.733, 20.152], [9.057, 0.21, 23.806], [4.951, 8.958, 23.381], [7.614, 0.208, 22.28], [7.367, 8.823, 18.264], [8.797, 7.174, 18.542], [6.471, 9.119, 16.378], [4.89, 2.354, 17.769], [3.474, 1.959, 21.993], [3.478, 5.457, 21.992], [5.94, 1.982, 19.621], [6.247, 0.21, 23.753], [2.363, 0.207, 22.277], [0.64, 8.536, 16.381], [9.932, 9.016, 18.162], [8.726, 8.958, 21.998], [2.366, 7.208, 22.278], [10.078, 0.21, 20.041], [9.057, 7.205, 23.806], [0.998, 7.209, 23.75], [7.613, 3.708, 22.278], [7.337, 3.818, 20.103], [8.646, 0.167, 18.618], [0.867, 1.887, 19.625], [5.608, 2.137, 15.152], [3.558, 0.267, 17.541], [3.519, 3.709, 18.187], [10.785, 0.036, 15.772], [0.86, 8.374, 14.276], [1.625, 0.712, 14.282], [9.972, 1.664, 17.958], [3.408, 4.021, 16.298], [10.483, 2.575, 14.515], [1.527, 5.113, 15.897], [4.794, 3.722, 19.822], [7.696, 1.886, 14.714], [6.719, 7.492, 15.321], [8.284, 5.835, 15.273], [8.61, 3.806, 18.508], [7.367, 7.154, 20.126], [10.041, 3.552, 19.806], [4.879, 5.97, 13.826], [2.178, 2.3, 18.102]]}, "run_times": ["melt and quench of 2 cells with the learned potential PET-MAD, 64 runs (163 atoms): 2,686 to 6,185 s each on 4 vCPUs (AMD EPYC).", "r²SCAN relaxation, 128 runs (163 atoms): 104 to 767 s each on 16 vCPUs (AMD EPYC, Intel Xeon).", "HSE06 single point, 4 runs (163 atoms): 394 to 766 s each on 16 vCPUs (AMD EPYC, Intel Xeon)."]}